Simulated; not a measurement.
{"material": "monolayer antimonene on Pd(100)", "family": "contacts to monolayer semiconductors", "design": {"channel": "antimonene", "contact": "Pd", "face": "(100)"}, "system": "monolayer antimonene on Pd(100)", "channel": "antimonene", "contact": "Pd", "contact_structure": "fcc", "contact_face": "(100)", "method": "One unstrained sheet on a slab of the contact, relaxed in r²SCAN+rVV10 by our DFT code, with 0.1 eV of Gaussian smearing, from a structure that the learned potential PET-MAD had chosen and relaxed. The free sheet's HSE06 band edges, with spin–orbit shifts from r²SCAN in VASP, are placed by the electrostatic potential at the sheet's innermost atoms. The values are the cells' weighted mean.", "check_against_measurements": {"summary": "Against published spectra of 18 monolayers on clean conductors (such as those of Bruix et al.), hole barriers were 0.20 eV off (root mean square, and 0.64 at worst), and the change from one channel to another 0.13 eV off, while three monolayer transistors' electron barriers (Xing et al. and Liu et al.) were 0.16 to 0.63 eV under the calculated ones. The change from one contact to another is much less sure: in those spectra it was 0.23 eV off, no better than predicting no change (0.20), and in devices, mostly of thicker flakes that were calculated as one sheet, it was 0.34 eV off against 0.42, a gain that rests on one laboratory's series, with only 5 of 14 large calculated changes measured at half their size or more. One more measured contact gave no result, as its relaxation didn't settle. A later comparison, with one spectrum each of MoSSe, WSSe, PtTe₂, phosphorene, arsenene and PbI₂ (such as that of Sakano et al.), was worse: their hole barriers were 0.38 eV off (0.73 for phosphorene), and a change of channel 0.41 eV, against 0.73 for predicting none. Beyond those, only the dichalcogenides of Mo and W, PtSe₂, InSe and GaSe were compared. The other properties, the metallic compounds and most of the other contacts weren't.", "properties": {"electron barrier": {"bar": "missed, with an error of 0.23 eV in a change of contact in spectra, against 0.20 for predicting no change, though it met the bar in devices and, over all the spectra, for a change of channel", "least_change_taken_as_resolved": "0.45 eV"}, "hole barrier": {"bar": "missed, with an error of 0.23 eV in a change of contact in spectra, against 0.20 for predicting no change, though it met the bar in devices and, over all the spectra, for a change of channel", "least_change_taken_as_resolved": "0.45 eV"}}, "failed": {"a barrier's change between two contacts, against spectra": "an error in a change of 0.23 eV, against a bar of 0.40 and 0.20 for predicting no change, though it beat that against devices"}}, "limits": "This is an ideal, clean and static contact to an undoped sheet, unlike a metal that is evaporated straight onto one. The free sheet's edges are moved rigidly, which leaves out the contact's screening of the gap and the mixing of their states. Barriers read from transistors can be far lower. Only pure Fe, Co and Ni have spin, and no charge density wave is looked for, though a contact's free top layer can relax into one. The sheet can shift one thin slab's work function by up to about 0.3 eV.", "caution": "Some of these results are doubtful; see the notes after them.", "definitions": "The electron barrier is the sheet's conduction edge less the Fermi level, and the hole barrier the Fermi level less its valence edge. The spacing is between the two facing planes of atoms. The work of separation parts the two without letting either relax.", "free_sheet": {"structure": "buckled honeycomb", "lattice_A": [4.071, 4.071], "ionisation_energy_eV": 4.9, "electron_affinity_eV": 3.431}, "values": {"electron_barrier_eV": 1.015, "hole_barrier_eV": 0.454, "work_function_of_slab_underside_eV": 5.155, "vacuum_level_change_on_adding_sheet_eV": -0.615, "rigid_work_of_separation_J_per_m2": 2.213, "spacing_between_outer_planes_A": 2.132}, "cells": [{"contact_thickness": "5 planes", "contact_strains": [0.0255, -0.0132], "area_A2": 114.8, "weight": 0.5, "values": {"electron_barrier_eV": 1.016, "hole_barrier_eV": 0.454, "work_function_of_slab_underside_eV": 5.155, "vacuum_level_change_on_adding_sheet_eV": -0.617, "rigid_work_of_separation_J_per_m2": 2.206, "spacing_between_outer_planes_A": 2.135}, "largest_force_eV_per_A": 0.035, "structure_from_learned_potential": {"cell_A": [[8.141, 0.0, 0.0], [0.0, 14.101, 0.0], [0.0, 0.0, 25.697]], "symbols": ["Sb", "Sb", "Sb", "Sb", "Sb", "Sb", "Sb", "Sb", "Sb", "Sb", "Sb", "Sb", "Sb", "Sb", "Sb", "Sb", "Pd", "Pd", "Pd", "Pd", "Pd", "Pd", "Pd", "Pd", "Pd", "Pd", "Pd", "Pd", "Pd", "Pd", "Pd", "Pd", "Pd", "Pd", "Pd", "Pd", "Pd", "Pd", "Pd", "Pd", "Pd", "Pd", "Pd", "Pd", "Pd", "Pd", "Pd", "Pd", "Pd", "Pd", "Pd", "Pd", "Pd", "Pd", "Pd", "Pd", "Pd", "Pd", "Pd", "Pd", "Pd", "Pd", "Pd", "Pd", "Pd", "Pd", "Pd", "Pd", "Pd", "Pd", "Pd", "Pd", "Pd", "Pd", "Pd", "Pd", "Pd", "Pd", "Pd", "Pd", "Pd", "Pd", "Pd", "Pd", "Pd", "Pd", "Pd", "Pd", "Pd", "Pd", "Pd"], "positions_A": [[4.138, 12.899, 16.638], [6.179, 14.1, 18.41], [8.328, 12.943, 16.915], [10.37, 14.185, 18.482], [6.384, 16.575, 16.982], [8.224, 18.03, 18.68], [4.144, 20.139, 16.942], [6.051, 21.561, 18.596], [10.168, 16.662, 17.054], [12.39, 17.762, 18.571], [8.218, 20.456, 17.06], [10.351, 21.413, 18.697], [6.499, 23.787, 16.695], [8.432, 24.72, 18.657], [10.487, 23.738, 16.928], [12.604, 24.84, 18.546], [5.418, 11.292, 14.814], [5.385, 8.39, 14.755], [5.466, 5.63, 14.767], [5.408, 2.874, 14.701], [5.463, 0.086, 14.822], [2.695, 11.3, 14.841], [2.705, 8.389, 14.74], [2.692, 5.63, 14.805], [2.752, 2.857, 14.688], [2.682, 0.058, 14.841], [-0.008, 11.238, 14.857], [-0.003, 8.4, 14.9], [0.005, 5.551, 14.7], [0.032, 2.786, 14.971], [-0.005, 0.054, 14.7], [6.784, 12.691, 12.81], [6.784, 9.871, 12.81], [6.784, 7.05, 12.81], [6.784, 4.23, 12.81], [6.784, 1.41, 12.81], [4.071, 12.691, 12.81], [4.071, 9.871, 12.81], [4.071, 7.05, 12.81], [4.071, 4.23, 12.81], [4.071, 1.41, 12.81], [1.357, 12.691, 12.81], [1.357, 9.871, 12.81], [1.357, 7.05, 12.81], [1.357, 4.23, 12.81], [1.357, 1.41, 12.81], [0.0, 0.0, 10.861], [0.0, 11.281, 10.861], [0.0, 8.461, 10.861], [0.0, 5.64, 10.861], [0.0, 2.82, 10.861], [5.428, 0.0, 10.861], [5.428, 11.281, 10.861], [5.428, 8.461, 10.861], [5.428, 5.64, 10.861], [5.428, 2.82, 10.861], [2.714, 0.0, 10.861], [2.714, 11.281, 10.861], [2.714, 8.461, 10.861], [2.714, 5.64, 10.861], [2.714, 2.82, 10.861], [1.357, 1.41, 8.919], [1.357, 12.691, 8.919], [1.357, 9.871, 8.919], [1.357, 7.05, 8.919], [1.357, 4.23, 8.919], [6.784, 1.41, 8.919], [6.784, 12.691, 8.919], [6.784, 9.871, 8.919], [6.784, 7.05, 8.919], [6.784, 4.23, 8.919], [4.071, 1.41, 8.919], [4.071, 12.691, 8.919], [4.071, 9.871, 8.919], [4.071, 7.05, 8.919], [4.071, 4.23, 8.919], [2.714, 2.82, 7.0], [2.714, 0.0, 7.0], [2.714, 11.281, 7.0], [2.714, 8.461, 7.0], [2.714, 5.64, 7.0], [0.0, 2.82, 7.0], [0.0, 0.0, 7.0], [0.0, 11.281, 7.0], [0.0, 8.461, 7.0], [0.0, 5.64, 7.0], [5.428, 2.82, 7.0], [5.428, 0.0, 7.0], [5.428, 11.281, 7.0], [5.428, 8.461, 7.0], [5.428, 5.64, 7.0]]}, "structure_after_dft": {"cell_A": [[8.141, 0.0, 0.0], [0.0, 14.101, 0.0], [0.0, 0.0, 25.697]], "symbols": ["Sb", "Sb", "Sb", "Sb", "Sb", "Sb", "Sb", "Sb", "Sb", "Sb", "Sb", "Sb", "Sb", "Sb", "Sb", "Sb", "Pd", "Pd", "Pd", "Pd", "Pd", "Pd", "Pd", "Pd", "Pd", "Pd", "Pd", "Pd", "Pd", "Pd", "Pd", "Pd", "Pd", "Pd", "Pd", "Pd", "Pd", "Pd", "Pd", "Pd", "Pd", "Pd", "Pd", "Pd", "Pd", "Pd", "Pd", "Pd", "Pd", "Pd", "Pd", "Pd", "Pd", "Pd", "Pd", "Pd", "Pd", "Pd", "Pd", "Pd", "Pd", "Pd", "Pd", "Pd", "Pd", "Pd", "Pd", "Pd", "Pd", "Pd", "Pd", "Pd", "Pd", "Pd", "Pd", "Pd", "Pd", "Pd", "Pd", "Pd", "Pd", "Pd", "Pd", "Pd", "Pd", "Pd", "Pd", "Pd", "Pd", "Pd", "Pd"], "positions_A": [[4.134, 12.91, 16.596], [6.156, 14.166, 18.367], [8.322, 12.988, 16.937], [10.404, 14.164, 18.483], [6.464, 16.628, 16.971], [8.339, 17.953, 18.709], [4.19, 20.138, 16.927], [6.153, 21.541, 18.522], [10.312, 16.652, 17.101], [12.494, 17.804, 18.583], [8.307, 20.345, 17.093], [10.418, 21.419, 18.661], [6.573, 23.776, 16.639], [8.476, 24.751, 18.602], [10.573, 23.75, 16.942], [12.7, 24.866, 18.504], [5.412, 11.283, 14.782], [5.387, 8.397, 14.731], [5.464, 5.624, 14.733], [5.398, 2.858, 14.702], [5.476, 0.068, 14.777], [2.695, 11.3, 14.826], [2.704, 8.406, 14.731], [2.702, 5.638, 14.792], [2.731, 2.854, 14.685], [2.69, 0.045, 14.774], [-0.009, 11.271, 14.844], [-0.0, 8.42, 14.84], [0.005, 5.576, 14.693], [0.019, 2.799, 14.871], [0.005, 0.059, 14.7], [6.784, 12.691, 12.786], [6.784, 9.871, 12.786], [6.784, 7.05, 12.786], [6.784, 4.23, 12.786], [6.784, 1.41, 12.786], [4.071, 12.691, 12.786], [4.071, 9.871, 12.786], [4.071, 7.05, 12.786], [4.071, 4.23, 12.786], [4.071, 1.41, 12.786], [1.357, 12.691, 12.786], [1.357, 9.871, 12.786], [1.357, 7.05, 12.786], [1.357, 4.23, 12.786], [1.357, 1.41, 12.786], [0.0, 0.0, 10.856], [0.0, 11.281, 10.856], [0.0, 8.461, 10.856], [0.0, 5.64, 10.856], [0.0, 2.82, 10.856], [5.428, 0.0, 10.856], [5.428, 11.281, 10.856], [5.428, 8.461, 10.856], [5.428, 5.64, 10.856], [5.428, 2.82, 10.856], [2.714, 0.0, 10.856], [2.714, 11.281, 10.856], [2.714, 8.461, 10.856], [2.714, 5.64, 10.856], [2.714, 2.82, 10.856], [1.357, 1.41, 8.943], [1.357, 12.691, 8.943], [1.357, 9.871, 8.943], [1.357, 7.05, 8.943], [1.357, 4.23, 8.943], [6.784, 1.41, 8.943], [6.784, 12.691, 8.943], [6.784, 9.871, 8.943], [6.784, 7.05, 8.943], [6.784, 4.23, 8.943], [4.071, 1.41, 8.943], [4.071, 12.691, 8.943], [4.071, 9.871, 8.943], [4.071, 7.05, 8.943], [4.071, 4.23, 8.943], [2.714, 2.82, 7.04], [2.714, 0.0, 7.04], [2.714, 11.281, 7.04], [2.714, 8.461, 7.04], [2.714, 5.64, 7.04], [0.0, 2.82, 7.04], [0.0, 0.0, 7.04], [0.0, 11.281, 7.04], [0.0, 8.461, 7.04], [0.0, 5.64, 7.04], [5.428, 2.82, 7.04], [5.428, 0.0, 7.04], [5.428, 11.281, 7.04], [5.428, 8.461, 7.04], [5.428, 5.64, 7.04]]}}, {"contact_thickness": "6 planes", "contact_strains": [0.0255, -0.0132], "area_A2": 114.8, "weight": 0.5, "values": {"electron_barrier_eV": 1.014, "hole_barrier_eV": 0.455, "work_function_of_slab_underside_eV": 5.155, "vacuum_level_change_on_adding_sheet_eV": -0.614, "rigid_work_of_separation_J_per_m2": 2.221, "spacing_between_outer_planes_A": 2.129}, "largest_force_eV_per_A": 0.038, "structure_from_learned_potential": {"cell_A": [[8.141, 0.0, 0.0], [0.0, 14.101, 0.0], [0.0, 0.0, 27.646]], "symbols": ["Sb", "Sb", "Sb", "Sb", "Sb", "Sb", "Sb", "Sb", "Sb", "Sb", "Sb", "Sb", "Sb", "Sb", "Sb", "Sb", "Pd", "Pd", "Pd", "Pd", "Pd", "Pd", "Pd", "Pd", "Pd", "Pd", "Pd", "Pd", "Pd", "Pd", "Pd", "Pd", "Pd", "Pd", "Pd", "Pd", "Pd", "Pd", "Pd", "Pd", "Pd", "Pd", "Pd", "Pd", "Pd", "Pd", "Pd", "Pd", "Pd", "Pd", "Pd", "Pd", "Pd", "Pd", "Pd", "Pd", "Pd", "Pd", "Pd", "Pd", "Pd", "Pd", "Pd", "Pd", "Pd", "Pd", "Pd", "Pd", "Pd", "Pd", "Pd", "Pd", "Pd", "Pd", "Pd", "Pd", "Pd", "Pd", "Pd", "Pd", "Pd", "Pd", "Pd", "Pd", "Pd", "Pd", "Pd", "Pd", "Pd", "Pd", "Pd", "Pd", "Pd", "Pd", "Pd", "Pd", "Pd", "Pd", "Pd", "Pd", "Pd", "Pd", "Pd", "Pd", "Pd", "Pd"], "positions_A": [[0.187, 1.662, 18.857], [2.233, 2.899, 20.42], [4.14, 1.614, 18.579], [6.18, 2.827, 20.348], [2.013, 5.372, 18.989], [4.22, 6.488, 20.515], [0.091, 9.179, 18.998], [2.215, 10.136, 20.646], [6.367, 5.311, 18.933], [8.224, 6.754, 20.619], [4.142, 8.863, 18.883], [6.06, 10.274, 20.532], [2.358, 12.458, 18.874], [4.472, 13.558, 20.493], [6.505, 12.506, 18.638], [8.44, 13.438, 20.599], [5.386, 11.212, 16.699], [5.464, 8.453, 16.708], [5.408, 5.693, 16.643], [5.465, 2.903, 16.765], [5.418, 0.006, 16.755], [2.706, 11.211, 16.682], [2.69, 8.451, 16.749], [2.752, 5.681, 16.628], [2.685, 2.881, 16.784], [2.693, 0.02, 16.785], [-0.002, 11.216, 16.838], [0.003, 8.367, 16.641], [0.028, 5.605, 16.915], [-0.003, 2.874, 16.642], [-0.01, -0.046, 16.8], [6.784, 12.691, 14.753], [6.784, 9.871, 14.753], [6.784, 7.05, 14.753], [6.784, 4.23, 14.753], [6.784, 1.41, 14.753], [4.071, 12.691, 14.753], [4.071, 9.871, 14.753], [4.071, 7.05, 14.753], [4.071, 4.23, 14.753], [4.071, 1.41, 14.753], [1.357, 12.691, 14.753], [1.357, 9.871, 14.753], [1.357, 7.05, 14.753], [1.357, 4.23, 14.753], [1.357, 1.41, 14.753], [0.0, 0.0, 12.803], [0.0, 11.281, 12.803], [0.0, 8.461, 12.803], [0.0, 5.64, 12.803], [0.0, 2.82, 12.803], [5.428, 0.0, 12.803], [5.428, 11.281, 12.803], [5.428, 8.461, 12.803], [5.428, 5.64, 12.803], [5.428, 2.82, 12.803], [2.714, 0.0, 12.803], [2.714, 11.281, 12.803], [2.714, 8.461, 12.803], [2.714, 5.64, 12.803], [2.714, 2.82, 12.803], [1.357, 1.41, 10.858], [1.357, 12.691, 10.858], [1.357, 9.871, 10.858], [1.357, 7.05, 10.858], [1.357, 4.23, 10.858], [6.784, 1.41, 10.858], [6.784, 12.691, 10.858], [6.784, 9.871, 10.858], [6.784, 7.05, 10.858], [6.784, 4.23, 10.858], [4.071, 1.41, 10.858], [4.071, 12.691, 10.858], [4.071, 9.871, 10.858], [4.071, 7.05, 10.858], [4.071, 4.23, 10.858], [2.714, 2.82, 8.919], [2.714, 0.0, 8.919], [2.714, 11.281, 8.919], [2.714, 8.461, 8.919], [2.714, 5.64, 8.919], [0.0, 2.82, 8.919], [0.0, 0.0, 8.919], [0.0, 11.281, 8.919], [0.0, 8.461, 8.919], [0.0, 5.64, 8.919], [5.428, 2.82, 8.919], [5.428, 0.0, 8.919], [5.428, 11.281, 8.919], [5.428, 8.461, 8.919], [5.428, 5.64, 8.919], [4.071, 4.23, 7.0], [4.071, 1.41, 7.0], [4.071, 12.691, 7.0], [4.071, 9.871, 7.0], [4.071, 7.05, 7.0], [1.357, 4.23, 7.0], [1.357, 1.41, 7.0], [1.357, 12.691, 7.0], [1.357, 9.871, 7.0], [1.357, 7.05, 7.0], [6.784, 4.23, 7.0], [6.784, 1.41, 7.0], [6.784, 12.691, 7.0], [6.784, 9.871, 7.0], [6.784, 7.05, 7.0]]}, "structure_after_dft": {"cell_A": [[8.141, 0.0, 0.0], [0.0, 14.101, 0.0], [0.0, 0.0, 27.646]], "symbols": ["Sb", "Sb", "Sb", "Sb", "Sb", "Sb", "Sb", "Sb", "Sb", "Sb", "Sb", "Sb", "Sb", "Sb", "Sb", "Sb", "Pd", "Pd", "Pd", "Pd", "Pd", "Pd", "Pd", "Pd", "Pd", "Pd", "Pd", "Pd", "Pd", "Pd", "Pd", "Pd", "Pd", "Pd", "Pd", "Pd", "Pd", "Pd", "Pd", "Pd", "Pd", "Pd", "Pd", "Pd", "Pd", "Pd", "Pd", "Pd", "Pd", "Pd", "Pd", "Pd", "Pd", "Pd", "Pd", "Pd", "Pd", "Pd", "Pd", "Pd", "Pd", "Pd", "Pd", "Pd", "Pd", "Pd", "Pd", "Pd", "Pd", "Pd", "Pd", "Pd", "Pd", "Pd", "Pd", "Pd", "Pd", "Pd", "Pd", "Pd", "Pd", "Pd", "Pd", "Pd", "Pd", "Pd", "Pd", "Pd", "Pd", "Pd", "Pd", "Pd", "Pd", "Pd", "Pd", "Pd", "Pd", "Pd", "Pd", "Pd", "Pd", "Pd", "Pd", "Pd", "Pd", "Pd"], "positions_A": [[0.176, 1.694, 18.868], [2.247, 2.892, 20.408], [4.128, 1.639, 18.529], [6.155, 2.873, 20.306], [2.098, 5.37, 19.012], [4.307, 6.494, 20.489], [0.131, 9.096, 19.017], [2.251, 10.133, 20.594], [6.444, 5.336, 18.907], [8.297, 6.703, 20.636], [4.158, 8.846, 18.857], [6.102, 10.275, 20.441], [2.418, 12.466, 18.875], [4.534, 13.597, 20.44], [6.547, 12.509, 18.569], [8.456, 13.457, 20.533], [5.39, 11.219, 16.661], [5.462, 8.449, 16.675], [5.402, 5.683, 16.635], [5.474, 2.893, 16.71], [5.405, 0.009, 16.714], [2.706, 11.225, 16.667], [2.697, 8.458, 16.72], [2.741, 5.674, 16.618], [2.686, 2.864, 16.706], [2.689, 0.018, 16.762], [0.0, 11.237, 16.786], [0.004, 8.392, 16.627], [0.024, 5.613, 16.819], [0.002, 2.875, 16.637], [-0.014, -0.015, 16.776], [6.784, 12.691, 14.72], [6.784, 9.871, 14.72], [6.784, 7.05, 14.72], [6.784, 4.23, 14.72], [6.784, 1.41, 14.72], [4.071, 12.691, 14.72], [4.071, 9.871, 14.72], [4.071, 7.05, 14.72], [4.071, 4.23, 14.72], [4.071, 1.41, 14.72], [1.357, 12.691, 14.72], [1.357, 9.871, 14.72], [1.357, 7.05, 14.72], [1.357, 4.23, 14.72], [1.357, 1.41, 14.72], [0.0, 0.0, 12.786], [0.0, 11.281, 12.786], [0.0, 8.461, 12.786], [0.0, 5.64, 12.786], [0.0, 2.82, 12.786], [5.428, 0.0, 12.786], [5.428, 11.281, 12.786], [5.428, 8.461, 12.786], [5.428, 5.64, 12.786], [5.428, 2.82, 12.786], [2.714, 0.0, 12.786], [2.714, 11.281, 12.786], [2.714, 8.461, 12.786], [2.714, 5.64, 12.786], [2.714, 2.82, 12.786], [1.357, 1.41, 10.87], [1.357, 12.691, 10.87], [1.357, 9.871, 10.87], [1.357, 7.05, 10.87], [1.357, 4.23, 10.87], [6.784, 1.41, 10.87], [6.784, 12.691, 10.87], [6.784, 9.871, 10.87], [6.784, 7.05, 10.87], [6.784, 4.23, 10.87], [4.071, 1.41, 10.87], [4.071, 12.691, 10.87], [4.071, 9.871, 10.87], [4.071, 7.05, 10.87], [4.071, 4.23, 10.87], [2.714, 2.82, 8.96], [2.714, 0.0, 8.96], [2.714, 11.281, 8.96], [2.714, 8.461, 8.96], [2.714, 5.64, 8.96], [0.0, 2.82, 8.96], [0.0, 0.0, 8.96], [0.0, 11.281, 8.96], [0.0, 8.461, 8.96], [0.0, 5.64, 8.96], [5.428, 2.82, 8.96], [5.428, 0.0, 8.96], [5.428, 11.281, 8.96], [5.428, 8.461, 8.96], [5.428, 5.64, 8.96], [4.071, 4.23, 7.053], [4.071, 1.41, 7.053], [4.071, 12.691, 7.053], [4.071, 9.871, 7.053], [4.071, 7.05, 7.053], [1.357, 4.23, 7.053], [1.357, 1.41, 7.053], [1.357, 12.691, 7.053], [1.357, 9.871, 7.053], [1.357, 7.05, 7.053], [6.784, 4.23, 7.053], [6.784, 1.41, 7.053], [6.784, 12.691, 7.053], [6.784, 9.871, 7.053], [6.784, 7.05, 7.053]]}}], "notes_on_the_results": {"notes": ["in the first cell, the atoms of the sheet's lowest plane lie from 1.83 to 2.34 Å over the contact's top plane, and the barriers are means over places that differ by up to 0.05 eV", "the sheet is bound by over 2 J/m², so mixed states probably fill its gap, and the barriers only say where the free sheet's edges would lie"]}, "run_times": ["starting structure from the learned potential PET-MAD, 2 runs (91 to 106 atoms): 114 to 126 s each on 16 vCPUs (AMD EPYC).", "r²SCAN+rVV10 relaxation in our DFT code (91 atoms): 1,027 s on 16 vCPUs (AMD EPYC).", "r²SCAN+rVV10 single point in our DFT code, 2 runs (91 to 106 atoms): 240 to 297 s each on 60 vCPUs (AMD EPYC, Intel Xeon).", "r²SCAN+rVV10 single points on the whole and its two parts in our DFT code (91 atoms): 197 s on 16 vCPUs (AMD EPYC).", "r²SCAN+rVV10 relaxation in our DFT code (106 atoms): 560 s on 60 vCPUs (AMD EPYC).", "r²SCAN+rVV10 single points on the whole and its two parts in our DFT code (106 atoms): 189 s on 60 vCPUs (AMD EPYC)."]}